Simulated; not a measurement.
{"material": "amorphous SiO₂/largely crystalline HfO₂ with an oxide layer of 75% Tc and 25% Te", "family": "dipole layers between amorphous silica and largely crystalline hafnia", "design": {"dopant": "Te", "codopant": "Tc", "share": 75}, "added_cations_1e14_per_cm2": {"Tc": 5.44, "Te": 1.81}, "method": "Learned potentials made this structure. NEP89 quenched the two films, and PET-MAD relaxed them, and then, with every mass set to 25 u, melted the middle of the stack at 5000 K, held it at 3200 K for 4.5 ps, cooled it to 1400 K in 9 ps and then to 100 K, and relaxed it. r²SCAN at 500 eV (PAW, Γ point, dipole correction) then relaxed it for up to 12 steps, towards 0.12 eV/Å. Atoms tagged 0 stayed where the potentials put them, and those tagged 2 moved as one body. The undoped stacks' and crystalline oxides' values were calculated beforehand in the DFT code, with the same PAW files. A threshold shift is the vacuum step of a blank, which is the same stack with a layer of HfO₂, less this stack's. In trials with Tc alone, no chain of bonds joined the silica to the hafnia in 8 of 11 cells. The shift of such a cell is that of two separate faces with the oxide between them, and not of a bonded gate stack.", "check_against_measurements": "This method missed its check: for six elements, differences between mean shifts were 0.32 V off, where 0.25 was allowed and predicting no change gives 0.44. That supports a large change's direction, and not its size. The other quantities are unchecked. No measured shift was compared for Tc. No measured shift was compared for Te.", "limits": "There is no silicon channel, gate metal or fixed charge, and the layer was put at the interface by hand. The potentials have no explicit long-range electrostatics. PET-MAD's energies favour large dipoles more than r²SCAN's do, so it probably exaggerates differences between layers. The slab's free faces can set its gap. The melt's height is fixed by an assumed volume for each oxide, which the added thickness mostly repeats.", "note": "This is one small glass. Its step scatters from glass to glass by 0.6 to 1.2 V, depending on the layer, so only the mean of many is a prediction. A state's shares are as the DFT code divides it among the atoms, and another division would give other shares.", "zero_of_the_shifts": "The blank only adds HfO₂ to HfO₂, which should shift nothing, yet its vacuum step lies 0.26 ± 0.05 V from that of the stack with no layer, for an unknown cause. So the zero of these shifts is unsure by about that much, and those from the blank were mostly more negative than the measured ones.", "r2SCAN": {"vacuum_step_hafnia_less_silica_eV": 0.818, "slab_gap_eV": 0.8, "highest_filled_state_shares": {"O": 0.95, "Si": 0.0, "Hf": 0.05, "Tc": 0.0, "Te": 0.0}, "lowest_empty_state_shares": {"O": 0.48, "Si": 0.01, "Hf": 0.01, "Tc": 0.38, "Te": 0.13}, "threshold_shift_V": -2.44, "largest_force_left_eV_per_angstrom": 0.279, "dopants": {"Tc": {"effective_coordination_number": 3.92, "oxygen_bond_angstrom": 1.726, "share_of_its_oxygens_on_Si": 0.04, "share_of_its_oxygens_on_Hf": 0.52}, "Te": {"effective_coordination_number": 2.97, "oxygen_bond_angstrom": 1.921, "share_of_its_oxygens_on_Si": 0.25, "share_of_its_oxygens_on_Hf": 0.25}}, "Si_O_Si_bridges": 46, "oxygens_on_one_Si": 4, "O_O_bonds": 0}, "structure_from_the_learned_potentials": {"cell_angstrom": [10.5, 10.5, 32.0], "elements": "O Si O Si O O O Si Si Si Si O O O O O O O Si O O O O O O O O Si Si O O O Si Si Si Si O O O O O Si O Si Si O O Si O O O Si Si Si O O Si O O O O O O O O O O Si Si O O Si O O O O Hf O Hf O Hf O O O O O O O Hf O O O O Hf O Hf Hf Hf Hf Hf O O O O O O O O Hf Hf O O O O O O O O Hf Hf O O Hf O Hf O O Hf O Hf O Hf O O Hf O Hf O Hf Hf O Hf O O O Tc Tc O O O O O O O O O Tc O Tc O Te O O O O O O O O Te O O O O Tc Tc O", "tags": "111000110111011110001100110111010010110011110001111000000001000001000001122112111111121221121221221122221211112111222112122222222112112122121122111111111111111111111111111111111", "positions_angstrom": [[8.819, 4.532, 12.462], [3.267, 2.229, 12.195], [6.25, 2.919, 9.765], [8.991, 2.382, 6.477], [5.299, 9.043, 7.376], [9.316, 6.219, 5.391], [2.068, 1.255, 12.818], [8.811, 0.936, 11.655], [4.609, 7.704, 7.959], [2.203, 4.989, 11.507], [8.087, 3.405, 13.379], [1.895, 10.423, 10.486], [9.418, 9.768, 7.739], [10.384, 1.213, 11.61], [7.041, 5.398, 9.697], [3.094, 6.352, 11.463], [4.512, 5.058, 9.422], [3.86, 3.095, 8.264], [1.38, 1.75, 6.836], [6.755, 5.609, 5.384], [2.869, 3.796, 12.379], [4.662, 7.598, 9.622], [10.026, 8.776, 5.39], [5.055, 3.831, 6.125], [6.472, 3.853, 13.334], [8.268, 1.335, 10.216], [8.08, 2.36, 7.831], [4.631, 6.674, 11.034], [9.715, 5.654, 11.691], [9.363, 7.205, 12.119], [10.437, 7.407, 7.589], [8.129, 1.91, 12.735], [5.292, 5.45, 6.057], [2.692, 6.386, 6.408], [2.694, 0.955, 9.533], [8.342, 5.941, 9.017], [5.256, 1.113, 20.521], [9.534, 5.56, 10.063], [0.071, 2.704, 6.75], [8.96, 0.892, 5.773], [2.039, 4.45, 9.964], [1.162, 0.262, 11.893], [0.749, 5.361, 12.056], [9.778, 8.699, 11.654], [9.948, 10.167, 6.24], [8.339, 5.241, 7.576], [8.464, 3.611, 5.558], [7.258, 1.763, 9.076], [8.563, 9.815, 11.894], [0.567, 9.344, 12.445], [0.118, 5.054, 15.177], [4.161, 2.634, 6.742], [5.199, 0.071, 7.891], [8.218, 5.172, 5.957], [0.951, 0.298, 6.238], [2.693, 2.35, 6.071], [10.4, 7.28, 5.958], [2.547, 5.174, 7.501], [3.906, 0.121, 8.87], [10.187, 8.684, 10.065], [8.208, 7.57, 8.858], [5.4, 6.366, 7.424], [3.919, 6.022, 5.374], [6.625, 0.3, 8.599], [1.715, 1.569, 8.4], [3.29, 2.039, 10.573], [4.995, 1.237, 6.765], [9.597, 8.398, 8.588], [3.162, 4.442, 8.829], [3.12, 7.67, 7.302], [1.366, 6.71, 5.556], [5.859, 4.469, 10.146], [9.622, 3.258, 17.365], [1.881, 9.762, 26.622], [1.882, 6.265, 26.626], [0.397, 2.949, 23.028], [1.334, 2.789, 21.258], [1.88, 2.762, 26.622], [2.9, 9.432, 17.687], [7.151, 0.924, 17.885], [9.06, 0.814, 22.281], [3.09, 3.603, 21.715], [4.167, 6.149, 20.778], [5.657, 6.334, 22.989], [5.876, 9.961, 13.974], [4.286, 4.515, 24.613], [0.886, 7.958, 21.216], [9.536, 4.52, 24.611], [3.032, 8.013, 26.198], [5.544, 9.818, 22.934], [0.245, 9.772, 22.882], [9.54, 8.012, 24.613], [1.749, 5.659, 20.211], [3.028, 1.013, 26.195], [6.807, 1.015, 24.809], [9.411, 4.362, 22.475], [0.446, 9.763, 25.093], [5.697, 6.264, 25.097], [6.642, 8.073, 22.365], [9.762, 7.884, 22.567], [9.533, 1.019, 24.61], [1.561, 4.515, 24.808], [9.572, 9.767, 26.561], [9.57, 2.767, 26.562], [0.107, 6.119, 23.026], [9.574, 6.264, 26.568], [4.799, 9.512, 18.541], [4.131, 3.754, 17.913], [4.639, 1.048, 22.371], [4.581, 4.629, 22.427], [6.811, 4.516, 24.807], [8.195, 6.716, 22.106], [1.8, 10.088, 19.184], [8.895, 9.056, 17.915], [4.282, 1.014, 24.612], [7.133, 6.264, 26.625], [4.323, 9.765, 26.57], [10.426, 4.084, 20.84], [4.649, 7.681, 19.437], [8.278, 1.015, 26.194], [7.037, 3.636, 18.098], [4.323, 6.262, 26.566], [8.282, 8.014, 26.196], [1.566, 8.014, 24.806], [3.029, 4.512, 26.196], [7.13, 2.766, 26.623], [6.813, 8.013, 24.808], [5.693, 2.766, 25.096], [7.132, 9.763, 26.623], [1.528, 9.997, 21.103], [4.007, 4.162, 14.754], [5.694, 9.763, 25.097], [6.046, 4.334, 20.686], [6.198, 5.306, 15.781], [0.443, 2.765, 25.093], [9.179, 8.452, 15.27], [8.28, 4.515, 26.196], [1.557, 1.014, 24.806], [8.01, 2.232, 16.725], [0.445, 6.265, 25.097], [5.41, 2.834, 22.964], [6.497, 0.022, 19.52], [4.288, 8.02, 24.615], [4.32, 2.764, 26.565], [9.171, 0.644, 16.049], [2.826, 2.695, 17.728], [9.674, 9.492, 16.486], [5.971, 2.503, 15.856], [2.728, 6.105, 22.797], [8.228, 9.301, 22.649], [0.904, 9.386, 16.657], [6.296, 8.524, 20.448], [8.01, 0.433, 20.673], [0.183, 1.054, 21.024], [3.388, 1.094, 17.297], [1.867, 3.221, 16.447], [6.848, 4.89, 19.265], [5.324, 7.739, 12.114], [10.107, 4.934, 16.78], [0.816, 5.563, 17.76], [4.09, 0.203, 14.602], [5.959, 6.237, 18.598], [3.263, 8.434, 20.912], [8.735, 5.911, 16.958], [8.376, 3.281, 14.939], [8.35, 2.691, 22.453], [3.591, 9.645, 12.951], [4.626, 1.694, 12.845], [2.721, 0.863, 21.897], [5.337, 9.638, 12.149], [3.574, 9.289, 15.684], [3.112, 7.575, 18.221], [5.468, 5.3, 11.512], [1.887, 2.623, 19.184], [2.391, 6.768, 21.268], [5.651, 3.972, 14.947], [8.364, 5.4, 19.733]]}, "structure_after_r2SCAN": {"cell_angstrom": [10.5, 10.5, 32.0], "elements": "O Si O Si O O O Si Si Si Si O O O O O O O Si O O O O O O O O Si Si O O O Si Si Si Si O O O O O Si O Si Si O O Si O O O Si Si Si O O Si O O O O O O O O O O Si Si O O Si O O O O Hf O Hf O Hf O O O O O O O Hf O O O O Hf O Hf Hf Hf Hf Hf O O O O O O O O Hf Hf O O O O O O O O Hf Hf O O Hf O Hf O O Hf O Hf O Hf O O Hf O Hf O Hf Hf O Hf O O O Tc Tc O O O O O O O O O Tc O Tc O Te O O O O O O O O Te O O O O Tc Tc O", "tags": "111000110111011110001100110111010010110011110001111000000001000001000001122112111111121221121221221122221211112111222112122222222112112122121122111111111111111111111111111111111", "positions_angstrom": [[8.864, 4.556, 12.486], [3.252, 2.22, 12.171], [6.223, 2.945, 9.753], [8.991, 2.382, 6.477], [5.299, 9.043, 7.376], [9.316, 6.219, 5.391], [2.051, 1.264, 12.78], [8.874, 0.94, 11.643], [4.609, 7.704, 7.959], [2.236, 4.998, 11.514], [8.232, 3.403, 13.444], [2.008, 10.36, 10.502], [9.418, 9.768, 7.739], [10.442, 1.155, 11.404], [7.042, 5.394, 9.68], [3.107, 6.369, 11.469], [4.507, 5.049, 9.418], [3.86, 3.095, 8.264], [1.38, 1.75, 6.836], [6.755, 5.609, 5.384], [2.918, 3.801, 12.38], [4.655, 7.596, 9.608], [10.026, 8.776, 5.39], [5.055, 3.831, 6.125], [6.58, 3.71, 13.371], [8.184, 1.38, 10.282], [8.08, 2.36, 7.831], [4.638, 6.76, 11.078], [9.744, 5.665, 11.693], [9.394, 7.215, 12.111], [10.437, 7.407, 7.589], [8.383, 1.908, 12.822], [5.292, 5.45, 6.057], [2.692, 6.386, 6.408], [2.698, 0.951, 9.528], [8.342, 5.941, 9.017], [5.887, 1.354, 20.791], [9.536, 5.566, 10.063], [0.071, 2.704, 6.75], [8.96, 0.892, 5.773], [2.046, 4.463, 9.97], [1.196, 0.242, 11.857], [0.777, 5.364, 12.05], [9.806, 8.707, 11.648], [9.948, 10.167, 6.24], [8.339, 5.241, 7.576], [8.464, 3.611, 5.558], [7.235, 1.782, 9.086], [8.611, 9.828, 11.878], [0.602, 9.34, 12.428], [0.404, 5.151, 15.319], [4.161, 2.634, 6.742], [5.199, 0.071, 7.891], [8.218, 5.172, 5.957], [0.951, 0.298, 6.238], [2.693, 2.35, 6.071], [10.4, 7.28, 5.958], [2.547, 5.174, 7.501], [3.906, 0.121, 8.87], [10.208, 8.682, 10.051], [8.208, 7.57, 8.858], [5.4, 6.366, 7.424], [3.919, 6.022, 5.374], [6.625, 0.3, 8.599], [1.715, 1.569, 8.4], [3.239, 2.074, 10.543], [4.995, 1.237, 6.765], [9.597, 8.398, 8.588], [3.162, 4.442, 8.829], [3.12, 7.67, 7.302], [1.366, 6.71, 5.556], [5.846, 4.503, 10.159], [9.904, 3.447, 17.485], [2.604, 10.027, 26.853], [2.605, 6.529, 26.857], [1.056, 3.225, 23.267], [1.955, 3.003, 21.518], [2.602, 3.026, 26.853], [3.515, 9.627, 18.028], [7.678, 1.0, 18.122], [9.692, 1.051, 22.509], [3.739, 3.672, 22.084], [4.61, 6.262, 21.083], [6.356, 6.55, 23.204], [6.01, 10.083, 13.892], [5.009, 4.779, 24.844], [1.322, 8.186, 21.317], [10.259, 4.785, 24.842], [3.755, 8.278, 26.429], [6.226, 10.085, 23.151], [0.909, 10.013, 23.121], [10.262, 8.277, 24.844], [2.298, 5.747, 20.743], [3.751, 1.277, 26.426], [7.53, 1.28, 25.04], [10.002, 4.6, 22.703], [1.169, 10.027, 25.324], [6.42, 6.529, 25.328], [7.253, 8.305, 22.656], [10.378, 8.148, 22.791], [10.256, 1.284, 24.841], [2.284, 4.779, 25.039], [10.295, 10.031, 26.792], [10.293, 3.032, 26.793], [1.068, 6.442, 23.102], [10.297, 6.529, 26.799], [5.285, 9.717, 18.961], [4.487, 4.001, 17.78], [5.246, 1.347, 22.646], [5.16, 4.882, 22.691], [7.534, 4.78, 25.038], [8.922, 6.83, 22.468], [2.332, 10.283, 19.413], [9.842, 9.247, 18.013], [5.005, 1.278, 24.843], [7.856, 6.528, 26.856], [5.046, 10.03, 26.801], [10.996, 4.284, 21.062], [5.084, 7.816, 19.878], [9.001, 1.279, 26.425], [7.326, 3.785, 18.181], [5.046, 6.526, 26.797], [9.005, 8.278, 26.428], [2.289, 8.278, 25.037], [3.752, 4.776, 26.427], [7.853, 3.031, 26.854], [7.536, 8.277, 25.039], [6.416, 3.03, 25.327], [7.855, 10.028, 26.854], [2.121, 10.192, 21.356], [4.212, 3.818, 14.821], [6.417, 10.028, 25.328], [6.489, 4.459, 20.83], [6.307, 5.225, 15.8], [1.166, 3.029, 25.324], [10.057, 8.737, 15.345], [9.003, 4.779, 26.427], [2.28, 1.278, 25.037], [8.324, 2.338, 16.913], [1.168, 6.53, 25.328], [6.106, 3.095, 23.209], [7.051, 0.175, 19.849], [5.011, 8.284, 24.846], [5.043, 3.028, 26.796], [9.664, 0.878, 16.176], [3.249, 2.859, 17.843], [10.439, 9.83, 16.561], [6.272, 2.374, 15.98], [3.538, 6.333, 23.258], [8.881, 9.515, 22.854], [1.678, 9.984, 16.644], [6.845, 8.655, 20.737], [8.618, 0.642, 20.918], [0.8, 1.289, 21.265], [3.903, 1.286, 17.423], [2.088, 3.236, 16.688], [7.268, 5.018, 19.414], [5.242, 7.894, 12.102], [10.392, 5.118, 16.928], [1.097, 5.748, 17.914], [4.341, 0.178, 14.844], [6.396, 6.427, 18.882], [3.711, 8.535, 21.385], [9.007, 6.086, 17.057], [8.488, 3.374, 15.013], [9.0, 2.937, 22.669], [3.615, 9.626, 13.297], [4.625, 1.592, 12.709], [3.354, 1.013, 22.109], [5.166, 9.822, 12.194], [4.342, 9.315, 16.027], [3.631, 7.772, 18.564], [5.493, 5.378, 11.515], [2.547, 2.838, 19.417], [2.748, 6.926, 21.831], [5.864, 3.81, 15.048], [8.817, 5.454, 19.849]]}, "run_times": ["melt and quench of 2 cells with the learned potential PET-MAD, 64 runs (177 atoms): 2,347 to 5,969 s each on 4 vCPUs (AMD EPYC, Intel Xeon).", "r²SCAN relaxation, 125 runs (177 atoms): 145 to 1,381 s each on 16 vCPUs (AMD EPYC, Intel Xeon).", "HSE06 single point, 3 runs (177 atoms): 746 to 1,164 s each on 16 vCPUs (AMD EPYC)."]}